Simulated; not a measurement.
{"formula": "AgInSe2", "space_group": "R-3m", "property": "Seebeck coefficient against doping and temperature", "of": {"carriers": "electrons"}, "method": {"name": "Boltzmann equation at a constant relaxation time, on HSE06's bands with spin–orbit coupling, as our own script fitted them to its levels and r²SCAN's", "program": "The DFT code and BoltzTraP2 26.3.1", "known_error": "In our tests on five undoped semimetals at 300 K, it had the wrong sign in two, and missed the measured coefficients by 8 to 79 μV/K, while it gave another, Fe₂VAl, a false gap of about 1 eV. In later tests with the DFT code on ScAs and WSi₂, whose bands overlap by over 1 eV, it had the right signs, and missed their small coefficients by up to 7 μV/K. Our only test on a doped crystal whose bands overlap by over 0.1 eV in r²SCAN was Cu₃SbSe₄, which is really a semiconductor, and there it missed measured coefficients by up to 370 μV/K."}, "notes": ["BoltzTraP2 interpolated the bands from 608 k-points that symmetry leaves distinct, and misses further points near the edges by about 1 meV.", "Each mass is that of one parabolic band with as many electrons and the same conductivity or Seebeck coefficient. Those are of the electrons alone, and count the undoped crystal's own among them.", "The values without an axis are for grains of all orientations side by side.", "While one sign of carrier conducts, the coefficient depends on how the relaxation time changes with energy, and not on its length. The second set of values has scattering in proportion to the density of states, which in doped crystals missed measurements by more, nearly always falling short, and sometimes had the wrong sign.", "Doping only moves the Fermi level in the static crystal's bands, which is crude at 10²¹ per cm³. Phonon drag and polarons are left out, and whether the crystal can be so doped or so heated isn't calculated.", "The remaining notes are on the crystal's structure and ground state.", "A real form can lie above another if it is made at high pressure or temperature. DFT can also misrank two forms, as r²SCAN puts rutile above anatase, and hcp Co above bcc.", "r²SCAN puts Cu's and Ag's filled d levels too high, so such a compound's gap is typically 0.6 to 1.1 eV too narrow, and can close."], "caution": "Some of these results are doubtful; see the notes after them.", "structure": {"cell": {"a": 3.964, "c": 19.891}, "sites": [["Ag", "3a", 0, 0, 0], ["In", "3b", 0, 0, 0.5], ["Se", "6c", 0, 0, 0.2464]], "relaxed_in": "r²SCAN", "starting_structure": "a calculated one from the Materials Project"}, "values": {"net_doping_per_cm3": [1e+18, 1e+19, 1e+20, 1e+21], "seebeck_coefficient_microvolt_per_K": {"300 K": [-26, -213, -108, null], "600 K": [31, 2, -124, null], "900 K": [30, 21, -59, null]}, "seebeck_coefficient_with_scattering_by_density_of_states_microvolt_per_K": {"300 K": [-262, -233, -104, null], "600 K": [-189, -189, -145, null], "900 K": [-156, -156, -140, null]}, "seebeck_coefficient_by_axis_microvolt_per_K": {"a": {"300 K": [-74, -231, -111, null], "600 K": [-3, -31, -133, null], "900 K": [5, -5, -76, null]}, "c": {"300 K": [50, -180, -101, null], "600 K": [91, 61, -104, null], "900 K": [79, 69, -23, null]}}, "conductivity_over_relaxation_time_1e18_per_ohm_m_s": {"300 K": [0.63, 1.2, 9.6, null], "600 K": [6.2, 6.3, 11, null], "900 K": [16, 16, 19, null]}, "conductivity_over_relaxation_time_by_axis_1e18_per_ohm_m_s": {"a": {"300 K": [0.58, 1.1, 10, null], "600 K": [5.9, 6.1, 12, null], "900 K": [16, 16, 19, null]}, "c": {"300 K": [0.74, 1.2, 9.0, null], "600 K": [6.8, 6.8, 10, null], "900 K": [17, 17, 18, null]}}, "undoped_seebeck_coefficient_microvolt_per_K": {"300 K": 22, "600 K": 35, "900 K": 31}, "undoped_seebeck_coefficient_with_scattering_by_density_of_states_microvolt_per_K": {"300 K": -259, "600 K": -189, "900 K": -156}, "undoped_seebeck_coefficient_by_axis_microvolt_per_K": {"a": {"300 K": -29, "600 K": 0, "900 K": 6}, "c": {"300 K": 99, "600 K": 94, "900 K": 80}}, "undoped_conductivity_over_relaxation_time_1e18_per_ohm_m_s": {"300 K": 0.61, "600 K": 6.2, "900 K": 16}, "undoped_conductivity_over_relaxation_time_by_axis_1e18_per_ohm_m_s": {"a": {"300 K": 0.55, "600 K": 5.9, "900 K": 16}, "c": {"300 K": 0.73, "600 K": 6.8, "900 K": 17}}, "undoped_carriers_of_each_sign_per_cm3": {"300 K": 3.5e+18, "600 K": 3.7e+19, "900 K": 9.6e+19}, "fermi_level_above_the_conduction_band_bottom_eV": {"300 K": [-0.04, -0.01, 0.08, null], "600 K": [-0.01, 0.0, 0.07, null], "900 K": [0.03, 0.03, 0.08, null]}, "conductivity_mass_in_electron_masses": {"300 K": [0.29, 0.29, 0.29, null], "600 K": [0.29, 0.29, 0.28, null], "900 K": [0.28, 0.28, 0.28, null]}, "seebeck_mass_in_electron_masses": {"300 K": [0.89, 0.89, 0.85, null], "600 K": [0.8, 0.79, 0.76, null], "900 K": [0.71, 0.71, 0.69, null]}, "highest_power_factor_over_relaxation_time_1e10_W_per_m_K2_s": {"300 K": 12, "600 K": 23, "900 K": 33}, "doping_at_that_power_factor_per_cm3": {"300 K": 6e+19, "600 K": 2e+20, "900 K": 4e+20}, "seebeck_coefficient_at_that_power_factor_microvolt_per_K": {"300 K": -139, "600 K": -107, "900 K": -88}, "gap_of_these_bands_eV": 0.15}, "ground_state": {"method": "r²SCAN", "program": "dft", "energy_above_hull_meV_per_atom": 66, "magnetic_order": "none"}, "notes_on_the_results": {"notes": ["The bands are r²SCAN's, corrected by a fit to HSE06's own levels at 77 k-points. Near the edges the fit misses a point that is left out of it by about 14 meV, on average.", "The bands have a gap of 0.15 eV, against an overlap of 0.13 eV in r²SCAN with spin–orbit coupling. A narrow gap or an overlap can change much with the method, and these results with it.", "Within 0.3 eV of their bottom, the conduction bands have minima at a point near k = (0, 0.46, 1.23) (6 valleys). Here k is in the reciprocal axes of the conventional cell. Near the valence band's top the fit misses one of HSE06's own levels by 71 meV. Valleys with a barrier of under 15 meV between them count as one.", "If the real crystal has a gap, even HSE06 may leave it too narrow or closed, since the structure was relaxed without one, which can move the bonds that set it.", "The undoped crystal's own electrons and holes change the coefficient by 10 μV/K or more up to 10¹⁹ per cm³ at 300 K, up to 10²⁰ at 600 K and up to 10²⁰ at 900 K, and the second set's often at heavier doping and lower temperature too. Those values, of which some even have their sign reversed, hang on the gap, and on giving electrons and holes the same relaxation time.", "The undoped values hang on the gap, and the coefficient above all on the assumption that electrons and holes have the same relaxation time. At 300, 600 and 900 K the two sets disagree even in its sign, so the bands alone don't settle it.", "A null Seebeck coefficient at one doping is where the Fermi level would lie over 0.5 eV beyond the gap, which wasn't calculated.", "The highest power factor is sought among the dopings of 10¹⁷ to 10²¹ per cm³ that give the coefficient the carriers' own sign, and leave the Fermi level within 0.5 eV of the gap. At 900 K its coefficient is under 100 μV/K in size, so the carriers' own conduction of heat would leave a poor thermoelectric.", "The remaining notes are on the crystal's structure and ground state.", "The crystal lies 66 meV per atom above another structure of this formula, a measured one (COD 1509409) in space group I-42d."]}, "run_times": {"this_property": ["r²SCAN+SOC single point with band energies, 10 runs (4 atoms, 784 k-points): from 8 s (bands at 58 k-points) to 21 s (bands at 118 k-points) on 16 vCPUs, summing to 2.1 min.", "Gaussian-process model of a hybrid's correction to the bands, 4 runs: 2 s each on 4 vCPUs (AMD EPYC), summing to 8 s.", "HSE06+SOC single point with band energies, 3 runs (4 atoms, 64 k-points, light settings): from 39 s to 61 s (both of those: bands at 20 k-points) on 16 vCPUs (AMD EPYC), summing to 2.4 min.", "BoltzTraP2, band interpolation and Boltzmann transport (4 atoms, 5 bands, 608 irreducible k-points): 32 s on 4 vCPUs (AMD EPYC).", "BoltzTraP2, band interpolation and search for valleys (4 atoms, 5 bands, 608 irreducible k-points): 24 s on 4 vCPUs (AMD EPYC).", "Together these used 76 vCPU-minutes."]}}